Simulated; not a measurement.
{"formula": "Ca5AuZn4", "space_group": "P4/mmm", "property": "Bader charges", "method": {"name": "r²SCAN, with Bader's analysis of the density", "program": "our DFT code", "known_error": "In our tests on over 100 crystals, our DFT code's and VASP's mean charges of an element differed by 0.01 e in the median, and by about 0.3 e at most, in perchlorates, where our DFT code's match a calculation with all the electrons."}, "notes": ["Sites are numbered by element in the order of the structure's list, and are given only where an element's atoms differ by 0.05 e or more.", "A Bader charge is not an oxidation state: in a salt it's usually smaller, and in an alloy it also counts how the atoms share the space.", "Our own script averages the atoms' charges, and gives any maximum of the density on a bond between two like atoms of a non-metal or metalloid to those atoms.", "Electrons between the atoms, as in an electride, count as an atom's unless the density has a maximum there.", "The values leave out spin–orbit coupling."], "structure": {"cell": {"a": 3.646, "c": 18.203}, "sites": [["Ca", "1a", 0, 0, 0], ["Ca", "2g", 0, 0, 0.2008], ["Ca", "2g", 0, 0, 0.4029], ["Au", "1d", 0.5, 0.5, 0.5], ["Zn", "2h", 0.5, 0.5, 0.1007], ["Zn", "2h", 0.5, 0.5, 0.2996]], "relaxed_in": "r²SCAN", "starting_structure": "a calculated one from the Alexandria database"}, "values": {"mean_charges_e": {"Ca": 1.31, "Au": -1.53, "Zn": -1.26}, "charges_of_unlike_sites_e": {"Ca1": 1.29, "Ca2": 1.29, "Ca3": 1.34, "Zn1": -1.29, "Zn2": -1.22}, "mean_basin_volumes_Å3": {"Ca": 15.1, "Au": 34.9, "Zn": 32.9}}, "ground_state": {"method": "r²SCAN", "program": "our DFT code", "energy_above_hull_meV_per_atom": 50, "magnetic_order": "none"}, "run_times": {"this_property": ["Our DFT code, r²SCAN single point with Bader charges (10 atoms, 392 k-points): 27 s on 4 vCPUs (AMD EPYC)."]}}